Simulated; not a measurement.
{"material": "amorphous Hf₀.₈La₀.₂O₁.₃₈N₀.₃₅ on 4H-SiC", "family": "amorphous insulators on GaN and silicon carbide", "design": {"channel": "4H-SiC", "host": "Hf", "guest": "La", "share": 0.2, "nitrogen": 0.2}, "what": "one cell of amorphous Hf₀.₈La₀.₂O₁.₃₈N₀.₃₅", "formula": "Hf29La7N13O49", "method": "Quenched from the melt with the learned potential PET-MAD, which also gave the vibrations, and relaxed with its cell in r²SCAN (our DFT code). The gap with vibrations is from one snapshot, so its difference from the gap at rest is noisy. A gap is at Γ. It passes over one filled level for every 20 anions, and up to as many empty ones that are spread over fewer than ten atoms. The optical permittivity is from r²SCAN in VASP.", "check_against_measurements": {"summary": "Barriers for holes were compared with 18 photoemission values from three groups, mostly of simple oxides on GaN. A change of insulator within one group's values was 0.63 eV off, against 1.03 eV for predicting no change, but among the metal oxides alone it was hardly better than predicting no change. Barriers for electrons failed the same check (1.6 eV off, no better than no change), and oxynitrides, the interface's own dipole and the other properties are unchecked.", "properties": {"barrier for holes": {"bar": "missed, with an error in a change of 0.63 eV, where 0.5 was allowed and predicting no change gives 1.03", "least_change_taken_as_resolved": "0.65 eV"}}, "failed": {"barrier for electrons": "an error in a change of 1.63 eV, against a bar of 0.50 and 1.60 for predicting no change"}}, "known_limit": "Against 12 measured cases on GaN and SiC, ten of this method's conduction edges were within about 0.8 eV, as often high as low. MgO's was about 3 eV too low, and that of an oxide of Al and Ti 1.5 eV too high. So a change in the barrier for electrons between insulators was no better than predicting none.", "caveats": ["By our own rule, a cell is partly crystallised if its cations' strongest Bragg peak is over half a perfect crystal's. Glassy ones have 0.15 to 0.4 of it, and some lie between.", "The hybrid's gaps of these glasses can miss those of real films by about 2 eV either way. Silica's is 9.9 eV against a measured 8.9 (Afanas'ev and Stesmans, 2000), and MgO's barriers on GaN are 2.3 eV for holes and 0.1 for electrons, against a measured 1.2 and 2.8 (Supardan and colleagues, 2019)."], "quench_ps": 13.8, "partly_crystallised": false, "density_g_cm3": 8.58, "optical_permittivity_zz": 4.608, "gap_ev": {"r2scan": 3.734, "hse06": 4.64, "dielectric_dependent_pbe0": 5.114, "dielectric_dependent_pbe0_with_vibrations": 4.809}, "cations": {"Hf": {"anions_around": 5.966, "median_bond_angstrom": 2.113}, "La": {"anions_around": 7.429, "median_bond_angstrom": 2.513}}, "largest_force_left_ev_angstrom": 0.041, "structure_from_learned_potential": {"lattice_angstrom": [[11.117, 0.0, 0.0], [0.0, 11.117, 0.0], [0.0, 0.0, 11.117]], "sites_fractional": [["Hf", 0.518, 0.6546, 0.445], ["O", 0.8811, 0.635, 0.2675], ["N", 0.9115, 0.7557, 0.4871], ["La", 0.4917, 0.585, 0.9571], ["Hf", 0.7749, 0.8722, 0.604], ["Hf", 0.4152, 0.3421, 0.7382], ["Hf", 0.6689, 0.578, 0.678], ["Hf", 0.811, 0.8032, 0.3256], ["O", 0.6509, 0.9693, 0.9454], ["N", 0.0983, 0.1384, 0.1853], ["O", 0.8657, 0.0968, 0.1453], ["Hf", 0.3012, 0.0763, 0.799], ["N", 0.0208, 0.1855, 0.6357], ["O", 0.482, 0.023, 0.4464], ["N", 0.1798, 0.7156, 0.533], ["Hf", 0.6254, 0.3273, 0.4669], ["Hf", 0.0071, 0.0087, 0.7168], ["O", 0.8076, 0.3043, 0.082], ["Hf", 0.2812, 0.6377, 0.6711], ["La", 0.9169, 0.4404, 0.3878], ["N", 0.4822, 0.1651, 0.7979], ["O", 0.1551, 0.5764, 0.0181], ["O", 0.3132, 0.4088, 0.1636], ["O", 0.1797, 0.3703, 0.4021], ["La", 0.0896, 0.3607, 0.7293], ["Hf", 0.6541, 0.3177, 0.177], ["O", 0.1229, 0.657, 0.7637], ["O", 0.6131, 0.9388, 0.6701], ["Hf", 0.5267, 0.0764, 0.2802], ["Hf", 0.3599, 0.8895, 0.4832], ["Hf", 0.0756, 0.833, 0.4278], ["O", 0.6548, 0.9426, 0.2597], ["O", 0.7802, 0.9555, 0.4491], ["O", 0.9148, 0.8294, 0.7237], ["Hf", 0.7252, 0.5848, 0.1599], ["Hf", 0.2729, 0.7964, 0.2311], ["O", 0.6041, 0.466, 0.0879], ["Hf", 0.8135, 0.0845, 0.3178], ["O", 0.8435, 0.5811, 0.7094], ["N", 0.4271, 0.7809, 0.3377], ["Hf", 0.5202, 0.0961, 0.625], ["O", 0.5729, 0.1769, 0.0922], ["O", 0.9665, 0.9371, 0.3096], ["O", 0.044, 0.5128, 0.5507], ["O", 0.84, 0.2837, 0.7969], ["La", 0.7787, 0.1379, 0.935], ["Hf", 0.012, 0.62, 0.1297], ["O", 0.6709, 0.7232, 0.5566], ["O", 0.7378, 0.4403, 0.2912], ["N", 0.6316, 0.7112, 0.0619], ["O", 0.3378, 0.4173, 0.8962], ["O", 0.2525, 0.2386, 0.7379], ["Hf", 0.1834, 0.5646, 0.4222], ["O", 0.3991, 0.9253, 0.883], ["Hf", 0.4815, 0.8325, 0.7426], ["Hf", 0.9842, 0.6692, 0.6389], ["N", 0.6684, 0.1924, 0.3239], ["N", 0.1349, 0.6802, 0.2839], ["O", 0.3759, 0.7298, 0.0953], ["O", 0.7924, 0.3702, 0.5388], ["N", 0.4285, 0.7348, 0.5885], ["O", 0.1826, 0.9143, 0.1113], ["O", 0.5516, 0.4653, 0.768], ["O", 0.8568, 0.5938, 0.0366], ["O", 0.6526, 0.6973, 0.3062], ["Hf", 0.2646, 0.0757, 0.1517], ["O", 0.2875, 0.4628, 0.6565], ["Hf", 0.8376, 0.2192, 0.6387], ["Hf", 0.4964, 0.05, 0.9828], ["O", 0.6179, 0.7101, 0.7976], ["Hf", 0.3462, 0.3585, 0.3246], ["N", 0.3661, 0.9799, 0.6508], ["Hf", 0.9897, 0.9551, 0.1138], ["O", 0.674, 0.1741, 0.5671], ["O", 0.5216, 0.3684, 0.3178], ["O", 0.3125, 0.1281, 0.988], ["Hf", 0.2143, 0.4128, 0.02], ["O", 0.1516, 0.975, 0.8196], ["O", 0.8406, 0.8466, 0.1496], ["La", 0.7952, 0.7914, 0.943], ["O", 0.0657, 0.9617, 0.5557], ["O", 0.3528, 0.1756, 0.2867], ["O", 0.0199, 0.7769, 0.0346], ["N", 0.2267, 0.9351, 0.3607], ["O", 0.3613, 0.5383, 0.406], ["O", 0.0732, 0.3097, 0.968], ["N", 0.4377, 0.9724, 0.1473], ["Hf", 0.5398, 0.8114, 0.1829], ["O", 0.3647, 0.6991, 0.8197], ["O", 0.8265, 0.0409, 0.7007], ["Hf", 0.9841, 0.2671, 0.1222], ["O", 0.5918, 0.5036, 0.524], ["O", 0.0262, 0.4304, 0.1864], ["La", 0.2029, 0.7879, 0.9296], ["O", 0.9343, 0.9954, 0.9409], ["O", 0.4677, 0.2775, 0.5639], ["La", 0.1179, 0.1387, 0.4267], ["O", 0.9274, 0.2127, 0.371]]}, "structure_after_r2scan": {"lattice_angstrom": [[11.373, -0.037, 0.208], [-0.037, 10.984, 0.235], [0.208, 0.235, 11.032]], "sites_fractional": [["Hf", 0.5174, 0.6574, 0.4478], ["O", 0.8796, 0.6305, 0.2772], ["N", 0.9191, 0.7393, 0.5012], ["La", 0.4895, 0.5966, 0.9701], ["Hf", 0.7716, 0.8635, 0.6181], ["Hf", 0.4139, 0.3442, 0.7217], ["Hf", 0.664, 0.5735, 0.6816], ["Hf", 0.8272, 0.7923, 0.3477], ["O", 0.6529, 0.9863, 0.95], ["N", 0.0937, 0.1322, 0.1814], ["O", 0.8723, 0.1039, 0.1482], ["Hf", 0.3015, 0.0753, 0.7992], ["N", 0.032, 0.1669, 0.6344], ["O", 0.4758, 0.0413, 0.4395], ["N", 0.1832, 0.704, 0.5495], ["Hf", 0.6326, 0.3313, 0.4545], ["Hf", 0.0093, 0.995, 0.7236], ["O", 0.8173, 0.3112, 0.0602], ["Hf", 0.2792, 0.6286, 0.6886], ["La", 0.9193, 0.4514, 0.3974], ["N", 0.479, 0.1713, 0.7916], ["O", 0.1432, 0.5749, 0.0246], ["O", 0.3325, 0.4157, 0.1207], ["O", 0.1866, 0.3682, 0.3877], ["La", 0.073, 0.3421, 0.7323], ["Hf", 0.6718, 0.3246, 0.1624], ["O", 0.1179, 0.6382, 0.7782], ["O", 0.6139, 0.9409, 0.671], ["Hf", 0.5163, 0.1176, 0.2728], ["Hf", 0.3639, 0.8958, 0.4801], ["Hf", 0.0858, 0.8148, 0.4365], ["O", 0.6452, 0.9804, 0.2635], ["O", 0.7773, 0.9398, 0.4541], ["O", 0.9077, 0.8149, 0.739], ["Hf", 0.7174, 0.601, 0.1729], ["Hf", 0.2775, 0.7825, 0.2349], ["O", 0.6087, 0.481, 0.0965], ["Hf", 0.7988, 0.0739, 0.3163], ["O", 0.8335, 0.5697, 0.7136], ["N", 0.4325, 0.7871, 0.3342], ["Hf", 0.5219, 0.0992, 0.6184], ["O", 0.5745, 0.1974, 0.0816], ["O", 0.9759, 0.9177, 0.3135], ["O", 0.0422, 0.4957, 0.5625], ["O", 0.8616, 0.2759, 0.7659], ["La", 0.789, 0.1462, 0.9229], ["Hf", 0.0073, 0.6177, 0.1379], ["O", 0.6707, 0.7214, 0.5588], ["O", 0.7242, 0.445, 0.299], ["N", 0.6228, 0.7265, 0.073], ["O", 0.3093, 0.4547, 0.8507], ["O", 0.2567, 0.2421, 0.7368], ["Hf", 0.202, 0.545, 0.4466], ["O", 0.4066, 0.9321, 0.8867], ["Hf", 0.4772, 0.8337, 0.7413], ["Hf", 0.9826, 0.6544, 0.6576], ["N", 0.6833, 0.2051, 0.3132], ["N", 0.1377, 0.6669, 0.3006], ["O", 0.3501, 0.7187, 0.0858], ["O", 0.79, 0.3692, 0.5347], ["N", 0.4273, 0.734, 0.5893], ["O", 0.1839, 0.9072, 0.1194], ["O", 0.5426, 0.4633, 0.7735], ["O", 0.8515, 0.6064, 0.05], ["O", 0.6588, 0.7141, 0.3176], ["Hf", 0.2623, 0.0705, 0.151], ["O", 0.2921, 0.4718, 0.6107], ["Hf", 0.8489, 0.2001, 0.606], ["Hf", 0.4982, 0.0665, 0.9744], ["O", 0.616, 0.7094, 0.7984], ["Hf", 0.3446, 0.3689, 0.2918], ["N", 0.3716, 0.9788, 0.6515], ["Hf", 0.9925, 0.9568, 0.1247], ["O", 0.6782, 0.1694, 0.5547], ["O", 0.5106, 0.3236, 0.3069], ["O", 0.3096, 0.1328, 0.9844], ["Hf", 0.2152, 0.4207, 0.9962], ["O", 0.155, 0.9699, 0.8209], ["O", 0.8293, 0.8599, 0.1666], ["La", 0.7958, 0.8058, 0.9533], ["O", 0.0675, 0.9413, 0.5651], ["O", 0.3324, 0.1818, 0.2764], ["O", 0.0149, 0.782, 0.0506], ["N", 0.2292, 0.9308, 0.3637], ["O", 0.3735, 0.5355, 0.3761], ["O", 0.0767, 0.3121, 0.9623], ["N", 0.4401, 0.9896, 0.149], ["Hf", 0.5556, 0.8445, 0.1961], ["O", 0.363, 0.7051, 0.8264], ["O", 0.83, 0.0309, 0.6949], ["Hf", 0.9849, 0.2662, 0.1168], ["O", 0.5896, 0.5031, 0.5228], ["O", 0.0088, 0.4229, 0.1945], ["La", 0.2028, 0.785, 0.9394], ["O", 0.9343, 0.9976, 0.939], ["O", 0.4775, 0.2804, 0.5609], ["La", 0.1141, 0.1262, 0.4264], ["O", 0.912, 0.1821, 0.4128]]}, "run_times": ["r²SCAN and HSE06 on the channel's crystal in our DFT code (8 atoms): 8 s on 16 vCPUs (Intel Xeon).", "melt, quench and vibrations of the glass with PET-MAD, 6 runs (98 atoms): 1,783 to 2,175 s each on 4 vCPUs (AMD EPYC).", "r²SCAN relaxation of the glass in our DFT code, 6 runs (98 atoms): 280 to 659 s each on 16 vCPUs (AMD EPYC, Intel Xeon).", "levels of the glass in our DFT code, once with HSE06 and twice with dielectric-dependent PBE0, 6 runs (98 atoms): 668 to 1,405 s each on 16 vCPUs (AMD EPYC, Intel Xeon).", "melt and quench of the insulator on the channel with PET-MAD, 10 runs (274 atoms): 1,277 to 2,899 s each on 16 vCPUs (AMD EPYC).", "r²SCAN relaxation of the stack in our DFT code, 10 runs (370 atoms): 274 to 670 s each on 16 vCPUs (AMD EPYC, Intel Xeon)."]}